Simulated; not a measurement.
{"formula": "V5S4", "space_group": "I4/m", "property": "phonon-limited electrical resistivity", "method": {"name": "An attempt at harmonic phonons and their coupling to the electrons by linear response in r²SCAN, without spin–orbit coupling, and then at the Boltzmann equation, whose result our own script scales to the converged plasma energy", "program": "dft", "known_error": "In our tests it gave 0.35 to 1.6 times the measured resistivities of 37 compounds, and typically 0.85 times."}, "notes": ["Spin fluctuations are left out, and if they are strong here they would add to the resistivity.", "The remaining notes are on the crystal's structure and ground state.", "r²SCAN can give a metal moments that are too large, or that the real one lacks, and can choose the wrong order."], "caution": "Some of these results are doubtful; see the notes after them.", "structure": {"cell": {"a": 9.061, "c": 3.248}, "sites": [["V", "2a", 0, 0, 0], ["V", "8h", 0.3017, 0.3799, 0], ["S", "8h", 0.0641, 0.2697, 0]], "relaxed_in": "r²SCAN", "starting_structure": "a measured one from the Crystallography Open Database"}, "values": {"resistivity_300K_microohm_cm": null}, "ground_state": {"method": "r²SCAN", "program": "dft", "energy_above_hull_meV_per_atom": 96, "magnetic_order": "antiferromagnetic"}, "notes_on_the_results": {"notes": ["No value is given. The ground state has moments, which a run in PBEsol didn't keep, and this calculation is of the crystal without them.", "The run's numbers follow all the same. They may be far off.", "The DFT code relaxed the crystal again in r²SCAN, where its volume is 5.3% smaller. Linear response gave its harmonic phonons and their coupling to the electrons, on a mesh that stands for a supercell 16 Å wide. The electrons' smearing of 0.4 eV, with which the phonons were calculated, can hide a weak charge-density wave. For the sums over the Fermi surface, the phonons and their coupling were interpolated onto a much denser mesh.", "By the Boltzmann equation, phonons give a perfect crystal 70.8 μΩ cm at 300 K, as the inverse of its mean conductivity. It is 88.9 in the plane of a and b, and 50.3 along c.", "Carriers, in r²SCAN: a plasma energy of 2.79 eV, 0.61 states per eV per atom at the Fermi level, and a root mean square speed of 0.26 × 10⁶ m/s. The plasma energy is a root mean square over directions. It is 2.36 in the plane of a and b, and 3.49 along c.", "Scattering: λ = 0.46, and λ_tr = 0.57 with each collision counted by how much it turns the current. Half of λ_tr comes from phonons under 28.3 meV. The lifetime, by Drude's formula, is 8.89 fs.", "In μΩ cm, the resistivity is 1207 λ_tr over the square of the plasma energy in eV, times 0.89 for how fully 300 K excites the phonons, and times 0.90 for the rest: the current favours the states that scatter least, and the bands change within kT of the Fermi level. With only the temperature and the phonons' excitation changed, as in Ziman's formula, it rises by 0.404% per K at 300 K, and falls to 6.7 μΩ cm at 77 K, where that formula errs high. Half of the resistivity at 77 K comes from phonons under 17.5 meV.", "The mean free path, weighted by the current, is 3.11 nm. A square wire 8 nm wide along c, the best of three directions at right angles, would have 62.1 μΩ cm, if its walls scatter every electron diffusely. Wires in other directions may differ: in our two tests on cubic metals, they gave up to 7% more in NiAl, and about twice as much in ReO₃.", "By Drude's formula, the resistivity is scaled from the plasma energy on the Fermi surface's mesh to the converged one. The mean free path isn't scaled, and its change with the mesh isn't given. With an eighth of the points on the mesh for the Fermi surface, the resistivity comes out 1% higher, and changes by up to 3% along single directions, and the wire's differs by 5%. The full mesh's density of states is within 3% of the converged one. The phonons' own mesh wasn't refined."]}, "run_times": {"this_property": ["r²SCAN single point, 2 runs (9 atoms): 6 s (81 k-points) and 16 s (768 k-points) on 4 vCPUs (AMD EPYC).", "r²SCAN relaxation (9 atoms, 324 k-points, 7 steps): 10 s on 16 vCPUs (AMD EPYC).", "r²SCAN DFPT electron–phonon coupling with its ground state, Boltzmann resistivity and Eliashberg equations (9 atoms, 192 k-points, 24-point q-mesh, 5,184-point fine k- and q-mesh): 4.6 h on 60 vCPUs (Intel Xeon).", "Together these used 277 vCPU-hours."]}}